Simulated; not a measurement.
{"formula": "Zr6Sb2As", "space_group": "Amm2", "property": "orbital make-up of the electronic states", "method": {"name": "r²SCAN, with Löwdin's projections of the states", "program": "our DFT code", "known_error": "In our tests on 61 crystals, our DFT code and VASP agreed within 0.05 eV on a centre and 1 point on a share nine times in ten, but another choice of orbitals often changes a share by 10 to 60% of itself, and typically moves a centre by 0.1 eV, or by 0.3 for an early metal's d and 0.7 for a metal's p."}, "notes": ["Our DFT code projects the states on free atoms' orbitals, made orthogonal by Löwdin's method, and our own script averages over energy, so counts and shares are approximate.", "A shell's centre is the mean energy of the middle 80% of its filled states, over all its element's atoms, and its marks are the means around their 10% and 90% points. Its count includes its share of the bonds, so a formally empty shell has one too.", "Energies are from the Fermi level, and states are counted down to −17 eV. A shell may have gaps between its marks, so its centre is a mean and needn't be a level. Weight in a distant band can pull a mark far out, and the centre too.", "Densities of states are of both spins, and are converged to about 5%, except beside narrow peaks and in dips. Those at the Fermi level are averaged over about 0.1 eV, so beside a steep edge they take in its tail.", "The rest of the states lies in shells that aren't named, such as most elements' outer s, or in no orbital, as between the atoms. Most metals' empty p shells aren't projected on, so their neighbours' counts and shares take in part of that weight.", "These states are calculated without spin–orbit coupling, which would split Sb 5p."], "values": {"filled_shells": {"Zr 4d": {"electrons_per_atom": 3.2, "centre_eV": -2.1, "lower_mark_eV": -5.6, "upper_mark_eV": -0.6}, "Sb 5s": {"electrons_per_atom": 1.4, "centre_eV": -10.57, "lower_mark_eV": -11.1, "upper_mark_eV": -9.1}, "Sb 5p": {"electrons_per_atom": 3.6, "centre_eV": -3.96, "lower_mark_eV": -5.4, "upper_mark_eV": -2.3}, "As 4s": {"electrons_per_atom": 1.4, "centre_eV": -12.29, "lower_mark_eV": -12.5, "upper_mark_eV": -11.1}, "As 4p": {"electrons_per_atom": 3.6, "centre_eV": -4.48, "lower_mark_eV": -5.5, "upper_mark_eV": -3.2}}, "states_at_the_fermi_level_per_eV_per_atom": 0.91, "mean_states_per_eV_per_atom_in_ranges_from_the_fermi_level": {"−1.5 to 0 eV": 0.75, "−0.3 to 0 eV": 0.5, "0 to 0.3 eV": 1.14, "0 to 1.5 eV": 0.76}, "shares_at_the_fermi_level_percent": {"Zr 4d": 88, "Sb 5p": 3, "As 4p": 2, "the rest": 7}, "states_at_the_fermi_level_per_eV_per_atom_of_its_element": {"Zr 4d": 1.2, "Sb 5s": 0.011, "Sb 5p": 0.12, "As 4s": 0.01, "As 4p": 0.14}}, "structure": {"cell": {"a": 3.902, "b": 13.162, "c": 7.622}, "sites": [["Zr", "2a", 0, 0, 0], ["Zr", "2b", 0.5, 0, 0.3474], ["Zr", "4d", 0, 0.1208, 0.6223], ["Zr", "4e", 0.5, 0.1972, 0.9449], ["Sb", "4d", 0, 0.1691, 0.2472], ["As", "2b", 0.5, 0, 0.7564]], "relaxed_in": "r²SCAN", "starting_structure": "a calculated one from the Alexandria database"}, "ground_state": {"method": "r²SCAN", "program": "our DFT code", "energy_above_hull_meV_per_atom": 10, "magnetic_order": "none"}, "notes_on_the_results": {"notes": ["Within 1.5 eV of the Fermi level the density of states, per eV and atom and averaged over about 0.1 eV, is highest (1.60) at −1.40 eV. It stays above half of that from −1.83 to −0.98 eV, which reaches beyond those 1.5 eV. Within 1.5 eV of the Fermi level it is lowest (0.28) at −0.50 eV."]}, "run_times": {"this_property": ["Our DFT code, r²SCAN single point with density of states (9 atoms, 324 k-points, 1,700-point k-mesh for the density of states): 47 s on 16 vCPUs (AMD EPYC)."]}}